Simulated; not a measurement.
{"formula": "FeNi3", "space_group": "Imm2", "property": "magnetic ground state among collinear orders", "method": {"name": "r²SCAN", "program": "dft", "known_error": "On metals of V to Ni other than oxides and halides in our tests, it told rightly whether a magnet has a net moment or is an antiferromagnet in 82 of 96, made strong magnets' net moments 14% too large on average, and gave moments to 13 of 22 that have no magnetic order. Its competing phases and elements may have used any of our builds. Put on one zero, their energies agreed within 0.13 meV per atom in nine of ten, but about one magnetic run in fifty ended in another state."}, "notes": ["The moments are spins alone, and a site's is that within a sphere whose radius is about 0.4 of its atom's shortest bond.", "A label such as Ni1 counts that element's sites, in the structure's order.", "Moments that are too large can reverse the polarisation's sign, as they do in iron.", "r²SCAN puts the magnetic metals Cr, Fe and Co too low in energy beside many of their compounds, so one that has been made can seem unstable, most of all where that element is among its competing phases.", "In our tests r²SCAN made most magnetic metals' net moments too large, a few by over half. A weak moment can be several times too large, and even a large one may not be real."], "caution": "Some of these results are doubtful; see the notes after them.", "values": {"magnetic_order": "ferromagnetic", "kind_of_order_is_decided_in_this_method": true, "net_moment_μB_per_formula_unit": 5.05, "magnetisation_T": 1.35, "site_moments_μB": {"Fe": 3.02, "Ni1": 0.78, "Ni2": 0.78}, "spin_polarisation_at_fermi_level_percent": -74, "list_of_orders": [{"order": "parallel spins", "energy_meV_per_magnetic_atom": 0}, {"order": "spins opposed in none of the Fe–Fe pairs at 2.50 Å, none at 4.28 Å and half at 4.76 Å", "energy_meV_per_magnetic_atom": 40}, {"order": "spins opposed in half of the Fe–Fe pairs at 2.50 Å, none at 4.28 Å and 1/4 at 4.76 Å", "energy_meV_per_magnetic_atom": 67}, {"order": "spins opposed in none of the Fe–Fe pairs at 2.50 Å, none at 4.28 Å and all at 4.76 Å", "energy_meV_per_magnetic_atom": 74}, {"order": "spins opposed in all of the Fe–Fe pairs at 2.50 Å, none at 4.28 Å and half at 4.76 Å", "energy_meV_per_magnetic_atom": 117}]}, "measured": ["Measured on Ni3Fe (Cu3Au type, Pm-3m): ordered moment 2.97 μB (for Fe, ordered, neutron diffraction).", "Measured on FeNi3 (Pm-3m): ordered moment 3 μB (for Fe, ordered alloy, approximate value, neutron scattering).", "Measured on Ni3Fe (Pm-3m): ordered moment 2.97 μB (for Fe, neutron diffraction).", "Measured on FeNi3 (Cu3Au (L1_2) type, ordered, Pm-3m): saturation magnetisation 1.265 T (298 K).", "Measured on Ni3Fe (Cu3Au type, Pm-3m): saturation magnetisation 1.257 T (ordered, approximate).", "Measured on Ni3Fe (Pm-3m): saturation magnetisation 1.265 T (300 K).", "Measured on Ni3Fe (Cu3Au type, Pm-3m): saturation moment per atom 1.2 μB (ordered, approximate).", "Measured on Ni3Fe (Cu3Au type, Pm-3m): saturation moment per atom 1.2 μB (0 K, ordered state).", "Measured on Fe0.25Ni0.75 (Pm-3m): saturation moment per atom 1.22 μB (single crystal, 300 K, atomically ordered, volume magnetization)."], "structure": {"cell": {"a": 2.493, "b": 8.129, "c": 4.286}, "sites": [["Fe", "2a", 0, 0, 0], ["Ni", "2b", 0, 0.5, 0.0004], ["Ni", "4d", 0, 0.2496, 0.6646]], "relaxed_in": "r²SCAN", "starting_structure": "a calculated one from the Alexandria database"}, "ground_state": {"method": "r²SCAN", "program": "dft", "energy_above_hull_meV_per_atom": 102}, "notes_on_the_results": {"notes": ["By their coarse meshes of k-points, the list's energies can be several meV off.", "The polarisation is averaged over about 0.1 eV, and is negative since it favours the minority spin.", "The crystal lies 102 meV per atom above another structure of this formula, a measured one (COD 9013941) in space group Pm-3m.", "This is the lowest state found from 11 collinear starts. The list's distances and energies, per Fe or Ni atom, are from rougher runs with fewer k-points, on the structure relaxed from parallel spins. With the two compared states relaxed and with the full k-points, the best other state of short period (spins opposed in none of the pairs at 2.50 Å, none at 4.28 Å and all at 4.76 Å) lies 71 meV per Fe or Ni atom higher. An order that turns over less often, as with two layers up and two down, or unevenly, as with one spin in four, lies closer to parallel spins, at +40 meV per Fe or Ni atom in the rougher runs, but isn't counted as the best other state. At least one more order whose period is longer than the shortest in its direction lies closer too, and isn't counted either. The list leaves out further states, from +78 up."]}}